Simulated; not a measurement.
{"formula": "Cu4Si", "space_group": "Imma", "property": "orbital make-up of the electronic states", "method": {"name": "r²SCAN, with Löwdin's projections of the states", "program": "our DFT code", "known_error": "In our tests on 61 crystals, our DFT code and VASP agreed within 0.05 eV on a centre and 1 point on a share nine times in ten, but another choice of orbitals often changes a share by 10 to 60% of itself, and typically moves a centre by 0.1 eV, or by 0.3 for an early metal's d and 0.7 for a metal's p."}, "notes": ["Our DFT code projects the states on free atoms' orbitals, made orthogonal by Löwdin's method, and our own script averages over energy, so counts and shares are approximate.", "A shell's centre is the mean energy of the middle 80% of its filled states, over all its element's atoms, and its marks are the means around their 10% and 90% points. Its count includes its share of the bonds, so a formally empty shell has one too.", "Energies are from the Fermi level, and states are counted down to −12 eV, or −17 for Si 3p. A shell may have gaps between its marks, so its centre is a mean and needn't be a level. Weight in a distant band can pull a mark far out, and the centre too.", "Densities of states are of both spins, and are converged to about 5%, except beside narrow peaks and in dips. Those at the Fermi level are averaged over about 0.1 eV, so beside a steep edge they take in its tail.", "The rest of the states lies in shells that aren't named, such as most elements' outer s, or in no orbital, as between the atoms. Most metals' empty p shells aren't projected on, so their neighbours' counts and shares take in part of that weight."], "structure": {"cell": {"a": 3.858, "b": 4.93, "c": 12.309}, "sites": [["Cu", "4a", 0, 0, 0], ["Cu", "4e", 0, 0.25, 0.3974], ["Cu", "8h", 0, 0, 0.8051], ["Si", "4e", 0, 0.25, 0.6092]], "relaxed_in": "r²SCAN", "starting_structure": "a calculated one from the Alexandria database"}, "values": {"filled_shells": {"Cu 3d": {"electrons_per_atom": 9.8, "centre_eV": -3.49, "lower_mark_eV": -5.1, "upper_mark_eV": -2.2}, "Si 3p": {"electrons_per_atom": 3.5, "centre_eV": -4.44, "lower_mark_eV": -7.5, "upper_mark_eV": -0.7}}, "states_at_the_fermi_level_per_eV_per_atom": 0.27, "mean_states_per_eV_per_atom_in_ranges_from_the_fermi_level": {"−1.5 to 0 eV": 0.37, "−0.3 to 0 eV": 0.28, "0 to 0.3 eV": 0.27, "0 to 1.5 eV": 0.21}, "shares_at_the_fermi_level_percent": {"Si 3p": 35, "Cu 3d": 29, "the rest": 36}, "states_at_the_fermi_level_per_eV_per_atom_of_its_element": {"Cu 3d": 0.098, "Si 3p": 0.48}}, "ground_state": {"method": "r²SCAN", "program": "our DFT code", "energy_above_hull_meV_per_atom": 88, "magnetic_order": "none"}, "notes_on_the_results": {"notes": ["Within 1.5 eV of the Fermi level the density of states, per eV and atom and averaged over about 0.1 eV, is highest (0.51) at the lower end of that range. Within 1.5 eV of the Fermi level it is lowest (0.17) at the upper end of that range.", "The remaining notes are on the crystal's structure and ground state.", "The crystal lies 88 meV per atom above another structure of this formula, one from our own calculations in space group P2_13."]}, "run_times": {"this_property": ["Our DFT code, r²SCAN single point with density of states (10 atoms, 10×10×10 k-mesh, 18×18×18 k-mesh for the density of states): 27 s on 16 vCPUs (AMD EPYC)."]}}